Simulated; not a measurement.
{"formula": "K2TaF7", "space_group": "Pnma", "property": "effective masses", "method": {"name": "r²SCAN without spin–orbit coupling or phonons, as the bare bands' conductivity masses, averaged over each edge's carriers at 300 K", "program": "The DFT code and BoltzTraP2 26.3.1"}, "notes": ["A carrier's mass is the harmonic mean over directions.", "The distance to the next band is the least at one k-point, among the states within 0.1 eV of the edge.", "A density-of-states mass gives the effective density of states at 300 K, and can lie under the conductivity mass where a band isn't parabolic.", "Spin–orbit coupling on its heavy atoms can change the masses markedly.", "Values are capped at 50 mₑ. A heavier mass is only rough, and the interpolation's noise can make it far too light.", "Coordinates of k are in the reciprocal axes of the conventional cell.", "The remaining notes are on the crystal's structure and ground state.", "A real form can lie above another if it is made at high pressure or temperature. DFT can also misrank two forms, as r²SCAN puts rutile above anatase, and hcp Co above bcc.", "The gap of a halide in r²SCAN is typically 25 to 35% too narrow, by our tests."], "caution": "Some of these results are doubtful; see the notes after them.", "structure": {"cell": {"a": 9.963, "b": 5.748, "c": 11.282}, "sites": [["K", "4c", 0.023, 0.25, 0.1678], ["K", "4c", 0.1208, 0.25, 0.5555], ["Ta", "4c", 0.2541, 0.25, 0.8829], ["F", "4c", 0.3591, 0.25, 0.0319], ["F", "8d", 0.1013, 0.5287, 0.3487], ["F", "8d", 0.1522, 0.0284, 0.9795], ["F", "8d", 0.175, 0.0438, 0.7646]], "relaxed_in": "r²SCAN", "starting_structure": "a calculated one from the Materials Project"}, "values": {"electron_mass_mₑ": 20, "electron_masses_by_direction_mₑ": {"along b": 8.7, "along a": 34, "along c": "over 50"}, "electron_density_of_states_mass_mₑ": 17, "effective_density_of_conduction_states_at_300_K_per_cm3": 1.7e+21, "conduction_bottom_at": "Γ", "distance_to_the_next_conduction_band_eV": 0.0, "hole_mass_mₑ": 28, "hole_masses_by_direction_mₑ": {"along b": 11, "along a": "over 50", "along c": "over 50"}, "hole_density_of_states_mass_mₑ": 17, "effective_density_of_valence_states_at_300_K_per_cm3": 1.7e+21, "valence_top_at": "Γ", "distance_to_the_next_valence_band_eV": 0.0}, "ground_state": {"method": "r²SCAN", "program": "dft", "energy_above_hull_meV_per_atom": 11, "magnetic_order": "none"}, "notes_on_the_results": {"notes": ["Electrons, whose edge lies at Γ: 8.66 mₑ along b, 33.9 along a and 370 along c, with a harmonic mean of 20.3. Their density-of-states mass, with all bands and valleys, is 16.6 mₑ. At the edge's own wavevector, the next band lies 0.01 eV higher. Among the states within 0.1 eV of the edge, that vertical distance falls to zero.", "Holes, whose edge lies at Γ: 11.4 mₑ along b, 78 along a and 150 along c, with a harmonic mean of 28.0. Their density-of-states mass, with all bands and valleys, is 16.7 mₑ. At the edge's own wavevector, the next band lies 0.03 eV lower. Among the states within 0.1 eV of the edge, that vertical distance falls to zero.", "With spin–orbit coupling the conduction bottom is at the zone-boundary point k = (0, 0, 0.5), so the electrons' masses may differ from these.", "The remaining notes are on the crystal's structure and ground state.", "The crystal lies 11 meV per atom above another structure of this formula, a measured one (COD 1530889) in space group P2_1/c."], "on_the_method": {"known_error": "We have no test on bands as narrow as its electrons' and holes', whose masses depend strongly on the functional, and whose real carriers often hop as small polarons."}}, "run_times": {"this_property": ["r²SCAN single point with band energies, 4 runs (40 atoms, 16 k-points): from 17 s (bands at 24 k-points) to 3.1 min (bands at 320 k-points) on 16 vCPUs (Intel Xeon), summing to 7.2 min.", "BoltzTraP2, band interpolation and Boltzmann transport (40 atoms, 24 bands, 65 irreducible k-points): 5 s on 4 vCPUs (Intel Xeon).", "Together these used 1.9 vCPU-hours."]}}